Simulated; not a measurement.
{"material": "Al3Li", "space_group": "Pm-3m (221)", "method": "Plane-wave PAW DFT in our DFT code, on a perfect, fully ordered crystal, which may really be disordered, or stable only at another pressure or temperature. The main method, r²SCAN, relaxed it at 0 K within its space group, and searched its primitive cell for a lower electronic or magnetic state. Its Fermi surface is in r²SCAN, PBEsol, LAK (the meta-GGA of Lebeda, Aschebrock and Kümmel) and HSE06, all from that structure and any moments, with no further search. Spin–orbit coupling is left out unless it's named. The interpolated bands were cut into sheets at a row of energies, for a thermal mean at 295 K, and Chambers's formula was summed over the electrons' semiclassical orbits on them, without magnetic breakdown. Except in any section on phonons, the scattering isn't calculated. Every state is assumed to have either the same mean free path λ or the same relaxation time, whose size then cancels from the weak-field Hall coefficient.", "definitions": "The Hall tensor R is that of E = (R B) × J, and is negative for electrons. Its mean is a third of its trace. The Hall density is 1/|eR|, from that mean, and counts the carriers only for a single round pocket. ρλ is the resistivity times an equal path, and its mean is that of the mean conductivity. The Hall mobility is the size of the mean R over the mean resistivity, so in an anisotropic metal it mixes directions. It's left out where the anisotropy is extreme, or puts it above the mobility for every choice of axes. The ballistic conductance is per area of the named plane. x lies along a, y in the plane of a and b, and z at right angles to both.", "tests": "Our tests, as shares of a Hall tensor's largest component (or of 0.5e-10 m³/C, if that is more), for assumed scattering: in the main method, finer meshes and sheets moved about 4,000 metals' tensors at 0 K by a median 0.3%, about one in 100 by over 10%, and the worst by 56%. Our own sum over the triangles stands in for the orbits where the usual sheets failed, where ρλ differs over tenfold between directions, or where the tensors at 0 and 295 K lie very far apart. In PBEsol, VASP with BoltzTraP2 repeated 131 cells of up to 8 atoms within a median 2.5% for equal paths and 5% for equal times, though a tenth were over about 20% off, and the worst 73%. The finer settings moved the mean transverse magnetoresistance at 100 T nm by a median 0.3% of itself and up to 20%, where it's over 0.001%. HSE06's k-mesh is twice as coarse as the others', and neither it nor the phonons' meshes were tested.", "lab_check": "Our Hall coefficients missed their lab check, which was fixed beforehand for equal paths. In 15 nonmagnetic compounds at room temperature, two of them silicides and none an aluminide, the main method's differed from the measured ones by a median 59%, with one sign wrong, and 5 of 14 elements' signs were wrong too. For equal times the compounds' differed by 57%, with no sign wrong. With the phonons' own scattering they differed by 39%, with no sign wrong, in the 14 that gave a value. Most of the measurements are of films or were read off figures, and three doubtful ones were left out. Other studies of three of our worst misses, which we looked for only afterwards, differ from those used by up to tenfold and lie nearer to ours, so these figures may overstate our errors up to twofold.", "series": ["The Al–Li system: Hall coefficients", "Crystals in Pm-3m with 3 Al and 1 X in the primitive cell: Hall coefficients"], "doubts": ["Some of these results are doubtful; see the notes after them."], "with_the_phonons'_scattering": {"method": "The linearised Boltzmann equation was solved at 295 K, at each functional's own 0 K lattice and without spin–orbit coupling, with harmonic phonons and their couplings from density-functional perturbation theory. It leaves out thermal expansion, anharmonicity, defects and all other scattering. The mean free path is ρλ over the resistivity, averaged over three axes.", "by_method": {"r²SCAN": {"Hall_coefficient_1e-10_m3_C": 0.199, "resistivity_uohm_cm": 4.58, "mean_free_path_nm": 17.8, "Hall_mobility_cm2_V_s": 4.3, "cell_lengths_A": [4.001, 4.001, 4.001]}, "PBEsol": {"Hall_coefficient_1e-10_m3_C": 0.212, "resistivity_uohm_cm": 4.67, "mean_free_path_nm": 17.1, "Hall_mobility_cm2_V_s": 4.5, "cell_lengths_A": [4.0, 4.0, 4.0]}, "RPBE": {"Hall_coefficient_1e-10_m3_C": 0.154, "resistivity_uohm_cm": 5.04, "mean_free_path_nm": 16.2, "Hall_mobility_cm2_V_s": 3.0, "cell_lengths_A": [4.055, 4.055, 4.055]}}, "the_resistivity's_lab_check": "This method missed its lab check. At room temperature the main method differed from the measured phonon-limited resistivities of 10 compounds by a factor of 1.6 on average (7 too low). Studies of one compound can differ by 70%. It differed from 16 less certain values, most of which include defects' resistance, by a factor of 1.9 on average (15 too low)."}, "Hall_coefficient_at_295_K_for_assumed_scattering_1e-10_m3_C": {"r²SCAN": {"equal_mean_free_paths": -0.093, "equal_relaxation_times": 0.255}, "PBEsol": {"equal_mean_free_paths": -0.078, "equal_relaxation_times": 0.235}, "LAK": {"equal_mean_free_paths": -0.113, "equal_relaxation_times": 0.246}, "HSE06": {"equal_mean_free_paths": -0.134, "equal_relaxation_times": 0.195}}, "its_mean_for_equal_paths": {"sign": "All 4 methods with a value have it negative, though they share that assumption.", "range_across_methods_1e-10_m3_C": 0.056, "as_percent_of_their_mean_size": 54.0, "equal_times_give_the_opposite_sign_in": ["r²SCAN", "PBEsol", "LAK", "HSE06"]}, "by_band_in_r²SCAN_for_equal_paths": {"about": "The bands near the Fermi level, upwards in energy, but for those with next to no part. Two that a screw axis sticks together on a face of the zone count as one.", "bands": [{"percent_of_the_conductivity": 56.5, "part_of_the_mean_Hall_coefficient_1e-10_m3_C": 1.04}, {"percent_of_the_conductivity": 30.2, "part_of_the_mean_Hall_coefficient_1e-10_m3_C": -0.756}, {"percent_of_the_conductivity": 13.3, "part_of_the_mean_Hall_coefficient_1e-10_m3_C": -0.376}]}, "magnetoresistance": {"about": "The rise of the resistivity in a field, in % and to no finer than 0.001, for equal paths. It depends only on the field times the path. A mean is over fields and currents along x, y and z. These values have no lab check.", "transverse_mean": {"r²SCAN": {"100 T nm": 0.66, "1000 T nm": 26.0}, "PBEsol": {"100 T nm": 0.68, "1000 T nm": 26.0}, "LAK": {"100 T nm": 0.64, "1000 T nm": 25.0}, "HSE06": {"100 T nm": 0.63, "1000 T nm": 25.0}}, "longitudinal_mean": {"r²SCAN": {"100 T nm": 0.22, "1000 T nm": 7.2}, "PBEsol": {"100 T nm": 0.22, "1000 T nm": 7.0}, "LAK": {"100 T nm": 0.23, "1000 T nm": 7.4}, "HSE06": {"100 T nm": 0.21, "1000 T nm": 7.0}}}, "Fermi_surface": {"r²SCAN": {"rho_lambda_1e-16_ohm_m2": 8.17, "mean_speed_1e5_m_s": 13.0, "ballistic_conductance_1e15_S_m2": {"(001)": 0.916, "(110)": 0.923, "(111)": 0.9}}, "PBEsol": {"rho_lambda_1e-16_ohm_m2": 7.97, "mean_speed_1e5_m_s": 12.4, "ballistic_conductance_1e15_S_m2": {"(001)": 0.936, "(110)": 0.947, "(111)": 0.921}}, "LAK": {"rho_lambda_1e-16_ohm_m2": 8.34, "mean_speed_1e5_m_s": 13.2, "ballistic_conductance_1e15_S_m2": {"(001)": 0.897, "(110)": 0.904, "(111)": 0.88}}, "HSE06": {"rho_lambda_1e-16_ohm_m2": 8.26, "mean_speed_1e5_m_s": 14.1, "ballistic_conductance_1e15_S_m2": {"(001)": 0.903, "(110)": 0.915, "(111)": 0.889}}}, "at_0_K": {"Hall_coefficient_1e-10_m3_C": {"r²SCAN": {"equal_mean_free_paths": -0.095, "equal_relaxation_times": 0.253}}, "largest_change_of_a_component_with_finer_meshes_and_sheets_in_r²SCAN": {"equal_mean_free_paths": {"1e-10_m3_C": 0.0, "percent_of_the_largest_component": 0.3}, "equal_relaxation_times": {"1e-10_m3_C": 0.0, "percent_of_the_largest_component": 0.0}}}, "copper_calculated_likewise": {"Hall_coefficient_at_295_K_1e-10_m3_C": {"with_the_phonons'_scattering": {"r²SCAN": -0.399, "PBEsol": -0.389, "RPBE": -0.477}, "equal_mean_free_paths": {"r²SCAN": -0.357, "PBEsol": -0.358, "LAK": -0.35, "HSE06": -0.375}, "equal_relaxation_times": {"r²SCAN": -0.452, "PBEsol": -0.453, "LAK": -0.444, "HSE06": -0.472}}, "transverse_magnetoresistance_at_100_T_nm_percent": {"r²SCAN": 0.027, "PBEsol": 0.027, "LAK": 0.027, "HSE06": 0.028}}, "structure_in_r²SCAN": {"conventional_cell": {"lengths_A": [4.0009, 4.0009, 4.0009], "angles_deg": [90.0, 90.0, 90.0]}, "primitive_vectors_A": [[4.0009, 0.0, 0.0], [0.0, 4.0009, 0.0], [0.0, 0.0, 4.0009]], "fractional_sites": [["Li", 0.0, 0.0, 0.0], ["Al", 0.5, 0.5, 0.0], ["Al", 0.5, 0.0, 0.5], ["Al", 0.0, 0.5, 0.5]]}, "notes_on_the_results": {"doubts": ["The mean Hall coefficient's sign depends on the scattering: r²SCAN's for equal paths is the opposite of that for equal times and the phonons' own scattering in r²SCAN, PBEsol and RPBE, and so may be wrong.", "In r²SCAN its bands' parts of the mean Hall coefficient for equal paths nearly cancel, so unequal scattering could change even its sign."]}, "run_times": ["r²SCAN relaxation of the crystal, with a search for lower electronic states, in our DFT code (4 atoms): 13 s on 16 vCPUs (AMD EPYC).", "r²SCAN Fermi sheets at 295 K, with their orbits in a magnetic field, in our DFT code (4 atoms): 262 s on 16 vCPUs (Intel Xeon).", "r²SCAN Fermi sheets at 0 K, with their orbits in a magnetic field, in our DFT code, 2 runs (4 atoms): 18 to 29 s each on 16 vCPUs (Intel Xeon).", "PBEsol Fermi sheets at 295 K, with their orbits in a magnetic field, in our DFT code (4 atoms): 51 s on 16 vCPUs (Intel Xeon).", "LAK Fermi sheets at 295 K, with their orbits in a magnetic field, in our DFT code (4 atoms): 56 s on 16 vCPUs (Intel Xeon).", "HSE06 Fermi sheets at 295 K, with their orbits in a magnetic field, in our DFT code (4 atoms): 136 s on 16 vCPUs (AMD EPYC).", "r²SCAN phonons and their Hall coefficient, in our DFT code (4 atoms): 689 s on 32 vCPUs (AMD EPYC 9755).", "PBEsol relaxation of the crystal, with a search for lower electronic states, in our DFT code (4 atoms): 14 s on 32 vCPUs (AMD EPYC).", "PBEsol phonons and their Hall coefficient, in our DFT code (4 atoms): 582 s on 32 vCPUs (AMD EPYC 9755).", "RPBE relaxation of the crystal, with a search for lower electronic states, in our DFT code (4 atoms): 18 s on 32 vCPUs (AMD EPYC).", "RPBE phonons and their Hall coefficient, in our DFT code (4 atoms): 441 s on 32 vCPUs (AMD EPYC 9755)."]}